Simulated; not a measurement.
{"formula": "Na2DyMoO4(PO4)", "space_group": "Ibca", "property": "lattice thermal conductivity", "of": {"temperature_K": 600}, "method": {"name": "the phonons' Boltzmann equation by relaxation times, with three-phonon and isotope scattering, and wave-like tunnelling between branches, on forces from r²SCAN", "program": "Our DFT code and phono3py 4.13, with our own scripts for the force constants", "known_error": "In our tests near 300 K, some in PBEsol, crystals that were too anharmonic for this method or had imaginary modes came out at 0.3 to 4 times the measured value."}, "notes": ["The crystal is taken as perfectly ordered, and any mixing of its elements on one kind of site, as in a solid solution, would usually lower the conductivity, and greatly if their masses differ widely.", "The 4f levels that are held in the core, which scatter phonons in a real crystal, are left out.", "Wavevectors q are in the reciprocal axes of the conventional cell.", "Our tests of these vibrations against measurement had no crystal with a partly filled 4f shell in the core.", "The remaining notes are on the crystal's structure and ground state.", "Dy is calculated as trivalent, with its 4f electrons held in the core, so their moment and levels are left out. Its PAW file is pslibrary's, regenerated with an added f projector that was set by agreement with VASP.", "The gap in r²SCAN is usually too narrow, but the 4f levels that are left out, above all Pr's and Tb's, can really lie inside a wide gap, and make the real one narrower still."], "caution": "Some of these results are doubtful; see the notes after them.", "values": {"conductivity_W_per_m_K": null}, "structure": {"cell": {"a": 6.883, "b": 12.072, "c": 17.924}, "sites": [["Na", "16f", 0.009, 0.0522, 0.1539], ["Dy", "8d", 0.25, 0.3208, 0], ["Mo", "8e", 0, 0.25, 0.3214], ["P", "8d", 0.25, 0.0681, 0], ["O", "16f", 0.0371, 0.1299, 0.768], ["O", "16f", 0.0749, 0.1474, 0.0075], ["O", "16f", 0.2093, 0.228, 0.3781], ["O", "16f", 0.2386, 0.0077, 0.5686]], "relaxed_in": "r²SCAN", "starting_structure": "a calculated one from the Materials Project"}, "ground_state": {"method": "r²SCAN", "program": "our DFT code", "energy_above_hull_meV_per_atom": 22, "magnetic_order_without_4f_moments": "none"}, "notes_on_the_results": {"notes": ["The conductivity isn't settled, since the fitted force constants give imaginary phonons, among them one of 21i cm⁻¹ at the zone-boundary point q = (0, 0, 1) (in the Brillouin zone of Ibca), with 41% of its kinetic energy on Na, 25% on Mo and 21% on O, so the crystal may be unstable at 0 K in this method, though the error from the fit or the k-points can be as large in a soft mode.", "With the imaginary modes simply left out, phono3py gives 0.84 W/(m K) at 600 K, as a mean over directions, with principal values from 0.81 to 0.90. That is by relaxation times and tunnelling, and without four-phonon scattering. It may be far off, and counts as no value. In our test in DFT, five real crystals with modes of up to 110i cm⁻¹ came out at 0.3 to 1.9 times their measured conductivities.", "Its harmonic spectrum, by frozen waves, leaves it unsettled whether any mode is imaginary. The lowest came out at 12i cm⁻¹ at q = (1/3, 0, 1)."]}, "run_times": {"this_property": ["Drawing of randomly displaced supercells: 4 s on 4 vCPUs (AMD EPYC).", "Our DFT code, r²SCAN single point, 40 runs: from 14 s (156 atoms, 1 k-point) to 2.0 min (260 atoms, 4 k-points) on 16 vCPUs (Intel Xeon), summing to 35 min.", "Our DFT code, r²SCAN DFPT permittivity and Born charges with their ground state (52 atoms, 16 k-points): 11 min on 16 vCPUs (Intel Xeon).", "phono3py, harmonic phonons, after a fit of force constants to given forces (52 atoms, 90 q-points): 4.8 min on 16 vCPUs (AMD EPYC).", "phono3py, phonon Boltzmann transport by relaxation times with three-phonon scattering, after a fit of force constants to given forces (52 atoms, 90 q-points): 8.7 min on 16 vCPUs (Intel Xeon).", "Together these used 16 vCPU-hours."]}}